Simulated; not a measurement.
{"formula": "Ti2Mo", "space_group": "C2/m", "property": "orbital make-up of the electronic states", "method": {"name": "r²SCAN, with Löwdin's projections of the states", "program": "our DFT code", "known_error": "In our tests on 61 crystals, our DFT code and VASP agreed within 0.05 eV on a centre and 1 point on a share nine times in ten, but another choice of orbitals often changes a share by 10 to 60% of itself, and typically moves a centre by 0.1 eV, or by 0.3 for an early metal's d and 0.7 for a metal's p."}, "notes": ["Our DFT code projects the states on free atoms' orbitals, made orthogonal by Löwdin's method, and our own script averages over energy, so counts and shares are approximate.", "A shell's centre is the mean energy of the middle 80% of its filled states, over all its element's atoms, and its marks are the means around their 10% and 90% points. Its count includes its share of the bonds, so a formally empty shell has one too.", "Energies are from the Fermi level, and states are counted down to −17 eV. A shell may have gaps between its marks, so its centre is a mean and needn't be a level. Weight in a distant band can pull a mark far out, and the centre too.", "Densities of states are of both spins, and are converged to about 5%, except beside narrow peaks and in dips. Those at the Fermi level are averaged over about 0.1 eV, so beside a steep edge they take in its tail.", "The rest of the states lies in shells that aren't named, such as most elements' outer s, or in no orbital, as between the atoms. Most metals' empty p shells aren't projected on, so their neighbours' counts and shares take in part of that weight."], "caution": "The crystal's structure or ground state is in some doubt; see the notes after the results.", "values": {"filled_shells": {"Ti 3d": {"electrons_per_atom": 2.9, "centre_eV": -1.35, "lower_mark_eV": -3.0, "upper_mark_eV": -0.2}, "Mo 4d": {"electrons_per_atom": 5.6, "centre_eV": -1.8, "lower_mark_eV": -3.2, "upper_mark_eV": -0.6}}, "states_at_the_fermi_level_per_eV_per_atom": 1.25, "mean_states_per_eV_per_atom_in_ranges_from_the_fermi_level": {"−1.5 to 0 eV": 1.39, "−0.3 to 0 eV": 1.41, "0 to 0.3 eV": 1.24, "0 to 1.5 eV": 0.83}, "shares_at_the_fermi_level_percent": {"Ti 3d": 66, "Mo 4d": 19, "the rest": 16}, "states_at_the_fermi_level_per_eV_per_atom_of_its_element": {"Ti 3d": 1.23, "Mo 4d": 0.71}}, "structure": {"cell": {"a": 4.546, "b": 4.555, "c": 5.122, "beta": 111.76}, "sites": [["Ti", "4i", 0.3333, 0, 0.6942], ["Mo", "2a", 0, 0, 0]], "relaxed_in": "r²SCAN", "starting_structure": "a calculated one from the Alexandria database"}, "ground_state": {"method": "r²SCAN", "program": "our DFT code", "energy_above_hull_meV_per_atom": 46, "magnetic_order": "antiferromagnetic", "kind_of_order_is_decided_in_this_method": false}, "notes_on_the_results": {"notes": ["Within 1.5 eV of the Fermi level the density of states, per eV and atom and averaged over about 0.1 eV, is highest (1.63) at the lower end of that range. Within 1.5 eV of the Fermi level it is lowest (0.48) at +1.25 eV.", "The remaining notes are on the crystal's structure and ground state.", "The crystal lies 46 meV per atom above another structure of this formula, one built by analogy with a form of TiTaMo, in space group C2/m too but with its atoms arranged differently.", "The magnetic order is undecided, since the lowest states are too close to rank with confidence. DFT often gives a metal weak moments that the real one lacks, so this one's may not be real."]}, "run_times": {"this_property": ["Our DFT code, r²SCAN single point with density of states (6 atoms, 576 k-points, 3,360-point k-mesh for the density of states, spin-polarised): 59 s on 16 vCPUs (Intel Xeon)."]}}